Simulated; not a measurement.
{"formula": "K2PbCr2O8", "space_group": "R-3m", "property": "spin–orbit splittings at the band edges", "method": {"name": "r²SCAN with spin–orbit coupling", "program": "dft", "known_error": "In our tests on 11 semiconductors with no atom heavier than tellurium, r²SCAN's split-off energies were typically 5% under the measured ones (in Carrier and Wei, arXiv:cond-mat/0403409), while its gaps are usually too narrow, and its spin splittings have had only one test against measurement (Sakano et al., arXiv:1205.3005)."}, "notes": ["The bands, and so the gap, were made self-consistent with spin–orbit coupling, with no atom moved.", "The crystal has an inversion, which with time reversal keeps every level twofold, so no band's spins are split.", "Coordinates of k are in the reciprocal axes of the conventional cell.", "The remaining notes are on the crystal's structure and ground state.", "In a chromate or an alkali metal's vanadate, the gap in r²SCAN can be too wide, as four were by 15 to 23% in our tests.", "With spin–orbit coupling a gap in r²SCAN is usually too narrow, so it needn't be nearer the real one than the gap without."], "values": {"r²SCAN_gap_without_the_coupling_eV": 2.65, "r²SCAN_gap_with_the_coupling_eV": 2.48, "valence_top_at": "near k = (0.29, 0.29, 1.5)", "conduction_bottom_at": "zone-boundary point k = (0, 0, 1.5)", "valence_spin_splitting_meV": 0, "valence_spin_splitting_coefficient_α_eV_Å": 0, "conduction_spin_splitting_meV": 0, "conduction_spin_splitting_coefficient_α_eV_Å": 0}, "structure": {"cell": {"a": 5.693, "c": 20.885}, "sites": [["K", "6c", 0, 0, 0.1983], ["Pb", "3a", 0, 0, 0], ["Cr", "6c", 0, 0, 0.4006], ["O", "6c", 0, 0, 0.3231], ["O", "18h", 0.1584, 0.8416, 0.5739]], "relaxed_in": "r²SCAN", "starting_structure": "a calculated one from the Materials Cloud three-dimensional crystals database, as copied in the data set Massive Atomic Diversity"}, "ground_state": {"method": "r²SCAN", "program": "dft", "energy_above_hull_meV_per_atom": 0, "magnetic_order": "none"}, "notes_on_the_results": {"notes": ["Without the coupling, neither edge is a threefold level that lies clear of the other bands, so no split-off energy is given."]}, "run_times": {"this_property": ["r²SCAN+SOC single point with band energies (13 atoms, 4×4×4 k-mesh, with a search for the band edges over many further k-points): 8 s on 16 vCPUs (AMD EPYC)."]}}